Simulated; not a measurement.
{"formula": "Sc3BiSb2", "space_group": "C2/c", "property": "Mössbauer parameters", "of": {"nucleus": "121Sb"}, "method": {"name": "r²SCAN+rVV10", "program": "dft", "known_error": "In our tests its isomer shifts missed 16 measured ones by 0.5 mm/s on average, and its quadrupole couplings missed 83 measured ones of various elements, three of them Sb's, by 10% in the median."}, "notes": ["The parameters are for atoms at rest. Velocities are for the γ ray of 37.13 keV. The coupling is eQVzz, for the ground level's tabulated quadrupole moment Q of −543 mb (Stone, IAEA, INDC(NDS)-0833, 2021). A site's number counts its element's sites in the structure's order.", "The isomer shift is against InSb, from the density at the nucleus by a straight line that is fitted to the measured shifts of 16 sites. In our tests that line put InSb itself at +0.47 mm/s, and not at zero. How well it ranks similar crystals hasn't been tested.", "Spin–orbit coupling is left out, which can move the gradients at and beside Bi and Sb. In our tests it moved some heavy elements' by next to nothing, and Bi's in Bi₂Se₃ by over half."], "caution": "Some of these results are doubtful; see the notes after them.", "structure": {"cell": {"a": 7.229, "b": 12.51, "c": 7.23, "beta": 109.45}, "sites": [["Sc", "4c", 0.25, 0.25, 0], ["Sc", "8f", 0.2431, 0.0854, 0.4982], ["Bi", "4e", 0, 0.5816, 0.25], ["Sb", "4e", 0, 0.2519, 0.25], ["Sb", "4e", 0, 0.9164, 0.25]], "relaxed_in": "r²SCAN+rVV10", "starting_structure": "a calculated one from the Alexandria database"}, "values": {"sites": {"Sb1": {"isomer_shift_mm_per_s": 1.33, "quadrupole_coupling_mm_per_s": -0.31}, "Sb2": {"isomer_shift_mm_per_s": 1.33, "quadrupole_coupling_mm_per_s": 0.43, "Vzz_1e21_V_per_m2": -0.98, "asymmetry": 0.05, "Vzz_axis": "towards a neighbouring Sc"}}, "mean_isomer_shift_mm_per_s": 1.33}, "ground_state": {"method": "r²SCAN+rVV10", "program": "dft", "energy_above_hull_meV_per_atom": 5, "magnetic_order": "none"}, "notes_on_the_results": {"notes": ["At Sb1, a coarser mesh of k-points changes the quadrupole coupling by 0.08 mm/s.", "So its gradient, in 10²¹ V/m², isn't given as a value: Vzz = +0.72 towards a neighbouring Sc and η = 0.17.", "At Sb2, a coarser mesh of k-points changes the quadrupole coupling by 0.07 mm/s.", "By Löwdin's projections, Sb1's valence shell holds 1.61 s and 4.10 p electrons, of which the p orbital along the axis of Vzz holds 1.36 electrons, and the two across it 1.37 each on average; Sb2's valence shell holds 1.61 s and 4.10 p electrons, of which the p orbital along the axis of Vzz holds 1.37 electrons, and the two across it 1.37 each on average. These counts move charge from anions to cations, so they compare only between sites with like neighbours, and to about 0.03 electron. In our tests an imbalance of under 0.2 electron followed the gradient poorly. In a few test crystals an s electron was worth about −19 mm/s of shift, and a p electron +1."]}, "run_times": {"this_property": ["r²SCAN+rVV10 single point with electric field gradients, 2 runs (12 atoms): 12 s (288 k-points) and 31 s (600 k-points) on 16 vCPUs.", "r²SCAN+rVV10 single point (12 atoms, 288 k-points): 21 s on 16 vCPUs (AMD EPYC).", "Together these used 17 vCPU-minutes."]}}